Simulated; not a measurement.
{"formula": "Au3As", "space_group": "Pmmn", "property": "band gap", "method": {"name": "HSE06, without phonons or spin–orbit coupling, but for the values that name the coupling", "program": "dft", "known_error": "In our tests HSE06 closed several narrow gaps, of up to 0.3 eV, and an optical one of 0.75 eV. A zero can also be false where the real crystal has a lower symmetry."}, "caution": "The crystal's structure or ground state is in some doubt; see the notes after the results.", "values": {"band_gap_eV": 0.0, "band_gap_with_spin_orbit_eV": 0.0}, "structure": {"origin_choice": 2, "cell": {"a": 5.384, "b": 5.789, "c": 5.029}, "sites": [["Au", "2a", 0.25, 0.25, -0.0397], ["Au", "4e", 0.25, 0.0057, 0.4857], ["As", "2b", 0.25, 0.75, 0.08]], "relaxed_in": "r²SCAN", "starting_structure": "a guess, made by putting other elements into a known structure and scaling its cell"}, "ground_state": {"method": "r²SCAN", "program": "dft", "energy_above_hull_meV_per_atom": 166, "band_gap_eV": 0.0, "band_gap_with_spin_orbit_eV": 0.0, "magnetic_order": "none"}, "notes_on_the_results": {"notes": ["When HSE06 is made self-consistent with spin–orbit coupling, there is still no gap.", "The remaining notes are on the crystal's structure and ground state.", "The crystal's relaxation moved far from the starting structure."]}, "run_times": {"this_property": ["HSE06 single point with band energies (8 atoms, 108 k-points, bands at 9 k-points): 21 s on 16 vCPUs (AMD EPYC).", "r²SCAN+SOC single point with band energies (8 atoms, 180 k-points, with a search for the band edges over many further k-points): 14 s on 16 vCPUs (AMD EPYC).", "HSE06+SOC single point with band energies (8 atoms, 108 k-points, bands at 4 k-points): 4.0 min on 32 vCPUs (Intel Xeon).", "Together these used 2.3 vCPU-hours."]}}